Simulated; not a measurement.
{"formula": "Fe2Al9Si4O24", "space_group": "C2/m", "property": "Bader charges", "method": {"name": "r²SCAN+U (U = 2.5 eV on Fe), with Bader's analysis of the density", "program": "our DFT code", "known_error": "In our tests on over 100 crystals, our DFT code's and VASP's mean charges of an element differed by 0.01 e in the median, and by about 0.3 e at most, in perchlorates, where our DFT code's match a calculation with all the electrons."}, "notes": ["Sites are numbered by element in the order of the structure's list, and are given only where an element's atoms differ by 0.05 e or more.", "A Bader charge is not an oxidation state: in a salt it's usually smaller, and in an alloy it also counts how the atoms share the space.", "Our own script averages the atoms' charges, and gives any maximum of the density on a bond between two like atoms of a non-metal or metalloid to those atoms.", "The remaining notes are on the crystal's structure and ground state.", "In our tests on oxides, the gap in r²SCAN with a U missed measured ones by 0.5 eV on average, and was about as often too wide as too narrow.", "r²SCAN+U can choose the wrong magnetic order, or give one to a crystal that really has none."], "values": {"mean_charges_e": {"Fe": 1.67, "Al": 2.6, "Si": 3.32, "O": -1.67}, "charges_of_unlike_sites_e": {"O1": -1.63, "O2": -1.5, "O3": -1.7, "O4": -1.71, "O5": -1.63, "O6": -1.7, "O7": -1.7}, "mean_basin_volumes_Å3": {"Fe": 9.7, "Al": 3.2, "Si": 2.8, "O": 12.8}}, "structure": {"cell": {"a": 7.791, "b": 16.629, "c": 5.648, "beta": 90.62}, "sites": [["Fe", "4i", 0.3839, 0, 0.2557], ["Al", "2a", 0, 0, 0], ["Al", "4g", 0, 0.3238, 0], ["Al", "4h", 0, 0.3233, 0.5], ["Al", "8j", 0.2394, 0.087, 0.7369], ["Si", "8j", 0.133, 0.1646, 0.2429], ["O", "4i", 0.2333, 0, 0.9664], ["O", "4i", 0.2629, 0, 0.537], ["O", "8j", 0.0004, 0.088, 0.768], ["O", "8j", 0.0214, 0.2485, 0.25], ["O", "8j", 0.0213, 0.3986, 0.2482], ["O", "8j", 0.2439, 0.3384, 0.9887], ["O", "8j", 0.2465, 0.339, 0.5183]], "relaxed_in": "r²SCAN+U (U = 2.5 eV on Fe)", "starting_structure": "a calculated one from the Alexandria database"}, "ground_state": {"method": "r²SCAN+U", "program": "our DFT code", "energy_above_hull_meV_per_atom": 13, "magnetic_order": "antiferromagnetic"}, "run_times": {"this_property": ["Our DFT code, r²SCAN+U single point with Bader charges (78 atoms, 160 k-points, spin-polarised): 3.8 min on 32 vCPUs (AMD EPYC)."]}}